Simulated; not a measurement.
{"step": "AlH2(EtCp)* → AlH(EtCp)* + H*", "abbreviations": {"EtCp": "ethylcyclopentadienyl, C7H9"}, "face": "NiAl(100)", "about": "Part of a network of reactions for the thermal atomic layer deposition of NiAl on itself. The slab was cut from the crystal at rev-vdW-DF2's lattice (a = 2.881 Å), and is 8.6 Å thick, with its lowest 57% of atoms held and Al outermost. In rev-vdW-DF2 its surface energy is 26% above that of the lowest face that was tried, (110), at chemical potentials midway between those of the film's equilibria with its two neighbouring solids. In rev-vdW-DF2's tests of this slab with Cl, CO and an adatom, a finer k-mesh than the energies' moved an energy of adsorption by up to 0.02 eV (1.4%), a wider cell (where the site was the same) by 0.007 eV (0.4%), and more held layers by 0.03 eV (1.9%), where the percentages are of those energies' mean size.", "method": "Plane-wave PAW DFT in our DFT code. rev-vdW-DF2 made the structures and vibrations, from starts that learned potentials proposed, and r²SCAN+rVV10, optB88-vdW and RPBE are single points on those structures. optB88-vdW is close kin to rev-vdW-DF2, so their agreement shows little, and RPBE has no dispersion, so it binds large fragments too weakly. A star marks what is adsorbed. Each fragment is alone in its cell on a clean face, where a film that grows is crowded and rough. Energies are electronic, with no zero-point energy unless they say so. The slab is Al48Ni36, with its lowest 48 atoms held, in a cell of 1.00 nm² by 25 Å, with a dipole correction. Its k-mesh is 2×2 shifted for structures and 3×3 shifted for energies, which are extrapolated from a Gaussian smearing of 0.2 eV. Each energy had a search for lower electronic states. rev-vdW-DF2's also tested for a magnet, and the other methods have spin only where it found one. Wavenumbers are with the slab held still, so by the reduced mass the stretch of a bond to one of its atoms is too low, by up to about half where that atom is much the lighter. Reactants and products are each at their lowest found, and apart, from runs that aren't among those timed here. Free molecules and solids were relaxed in rev-vdW-DF2 too, in cells and meshes of their own, and each method has one cutoff for them and the slab. Atoms count as bonded within 1.22 times the sum of their covalent radii plus 0.1 Å, and hollows of different stacking aren't told apart.", "search": "The learned potential PET-MAD began 18 scans and 40 guesses with the bonds half made, and refined the lowest, which it also tried at 24 other places. Another learned potential climbed from 32 copies of the lowest tops. DFT tried 1 of the lowest paths, and a lower one may exist. Moves between sites and conformers are taken to be faster than the step. One calculator jumped between all these structures, which is the likely cause of any warning on its trajectory's energy.", "known_errors": ["Against 15 barriers of small molecules on Ru, Rh, Ir and NiAl, derived from measurements (three are those of functionals that match molecular beams, one of them RPBE), the mean absolute error was 0.41 eV (46% of the mean size) in rev-vdW-DF2, 0.50 (55%) in r²SCAN+rVV10, 0.35 (39%) in optB88-vdW and 0.16 (18%) in RPBE. On average rev-vdW-DF2 put the 7 from the gas 0.56 eV (77%) too low, the 5 splittings on the surface 0.29 eV (31%) too low and the 3 recombinations 0.28 eV (22%) too high. In rev-vdW-DF2, 29 differences between them of over 0.2 eV (0.87 on average) were 58% off, and 86% had the right sign. So rev-vdW-DF2 missed our pass mark (0.2 eV and 25%, with differences under 50% off and 85% right in sign). RPBE met it. Trends between faces are barely tested. No measured case had a halogen, a precursor or a large ligand, or was on Mo or a silicide.", "In all 26 whole reactions that were checked against tabulated enthalpies (of metal halides, carbonyls and RuO₄), all four methods put the way from the gaseous precursor to the film too far uphill, by a mean 1.6 to 1.9 eV a molecule (47% to 57% of the mean size). Their spread doesn't show this error, and how it's shared among the steps is unknown.", "A random 162 steps were searched again on PET-MAD alone, about three times as hard and from another seed. In rev-vdW-DF2 its top was over 0.1 eV lower (about 14% of a typical barrier) in 24, and that much higher in 11. Only 10 of the lower ones were converged saddles that lead to the products, and those were at most 0.5 eV lower.", "As a test of the program alone, VASP made r²SCAN+rVV10 single points on the same structures for 1099 steps of smaller fragments without spin. Its barriers differed from our DFT code's by a mean 0.004 eV (0.6% of their mean size), and by at most 0.03."], "outcome": "The top is a saddle that was converged on DFT's forces, with a negative curvature along its mode. DFT relaxations from its two sides gave the structures before and after it. Those could stop at 0.05 eV/Å, so either may be a shelf and no true minimum.", "top_above_the_reactants_eV": {"rev-vdW-DF2": 0.66, "r²SCAN+rVV10": 0.73, "optB88-vdW": 0.69, "RPBE": 0.68, "range": "0.07 eV, 10% of their mean size (0.07 eV without RPBE)"}, "top_above_the_free_molecule_eV": {"rev-vdW-DF2": -2.83, "r²SCAN+rVV10": -3.06, "optB88-vdW": -2.83, "RPBE": -1.16, "range": "1.90 eV, 77% of their mean size (0.23 eV without RPBE)", "signs": "agree"}, "reaction_energy_eV": {"rev-vdW-DF2": -0.08, "r²SCAN+rVV10": 0.01, "optB88-vdW": -0.11, "RPBE": -0.07, "range": "0.12 eV, of values near zero (0.12 eV without RPBE)", "signs": "too near zero to tell"}, "rates": {"about": "By transition-state theory, at kT/h over the highest in free energy of the top and the two sides, with no tunnelling, diffusion or count of equivalent paths. Where two fragments meet, a constant is per site, and is to be multiplied by both coverages. The adsorbate's atoms vibrate harmonically on a rigid slab, with imaginary modes and those under 50 cm⁻¹ raised to that, which understates the entropy of what is loosely bound.", "°C": [200, 300, 400], "forward": {"rev-vdW-DF2_zero_point_change_to_the_top_eV": -0.09, "rev-vdW-DF2_prefactor_over_the_top_at_300_°C_per_s": "1.7e+13", "log10_rate_constant_per_s": {"rev-vdW-DF2": [7.0, 8.2, 9.0], "r²SCAN+rVV10": [6.2, 7.5, 8.4], "optB88-vdW": [6.7, 7.9, 8.8], "RPBE": [6.9, 8.0, 8.9], "range": [0.8, 0.7, 0.6], "range_without_RPBE": [0.8, 0.7, 0.6]}}, "backward": {"rev-vdW-DF2_zero_point_change_to_the_top_eV": -0.05, "rev-vdW-DF2_prefactor_over_the_top_at_300_°C_per_s": "6.8e+12", "log10_rate_constant_per_s": {"rev-vdW-DF2": [5.4, 6.7, 7.7], "r²SCAN+rVV10": [5.6, 6.9, 7.8], "optB88-vdW": [4.8, 6.2, 7.2], "RPBE": [5.3, 6.7, 7.6], "range": [0.8, 0.7, 0.6], "range_without_RPBE": [0.8, 0.7, 0.6]}}, "from_the_gas": {"about": "Of an ideal gas that is trapped at every collision, and then either leaves or takes this step, on 15 sites a nm².", "collisions_per_site_and_s_at_10_Pa": [7300.0, 6600.0, 6100.0], "log10_chance_per_collision": {"rev-vdW-DF2": [0.0, 0.0, 0.0], "r²SCAN+rVV10": [0.0, 0.0, 0.0], "optB88-vdW": [0.0, 0.0, 0.0], "RPBE": [0.0, 0.0, 0.0], "range": [0.0, 0.0, 0.0], "range_without_RPBE": [0.0, 0.0, 0.0]}}}, "in_rev-vdW-DF2": {"apart": {"AlH2(EtCp)*": "Al to 4 Al and 1 Ni; C to 1 Al (×4); H to 1 Al (×2)", "AlH(EtCp)*": "Al to 4 Al; C to 1 Al (×4); H to 1 Al", "H*": "H to 1 Al"}, "along_the_path": {"before": {"eV_against_the_top_on_the_structures_mesh": -0.67, "parting_Al1–H19_Å": 1.75, "bonded": "Al to 4 Al and 1 Ni; C to 1 Al (×4); H to 1 Al (×2)"}, "top": {"eV_against_the_top_on_the_structures_mesh": 0.0, "parting_Al1–H19_Å": 2.74, "bonded": "Al to 4 Al and 1 Ni; C to 1 Al (×4); H to 1 Al (×2)"}, "after": {"eV_against_the_top_on_the_structures_mesh": -0.56, "parting_Al1–H19_Å": 4.18, "bonded": "Al to 4 Al; C to 1 Al (×4); H to 1 Al (×2)"}}, "at_the_top": {"bonds_to_the_slab_Å": {"Al1–Ni(s)": [2.61], "Al1–Al(s)": [2.64, 2.64, 2.82, 2.83], "C9–Al(s)": [2.07], "C10–Al(s)": [2.04], "C12–Al(s)": [2.06], "C16–Al(s)": [2.07], "H18–Al(s)": [1.76], "H19–Al(s)": [1.73]}, "own_bonds_Å": {"C2–C6": 1.53, "C6–C9": 1.54, "C9–C10": 1.57, "C10–C12": 1.56, "Al1–C14": 1.96, "C12–C14": 1.53, "C9–C16": 1.57, "C14–C16": 1.54, "Al1–H18": 1.77}, "bader_charge_e": -3.24, "bader_charges_e": {"Al1": 1.47, "C2": 0.02, "C6": 0.06, "C9": -0.56, "C10": -0.62, "C12": -0.6, "C14": -0.63, "C16": -0.63}, "work_function_eV": {"clean": 4.22, "with_it": 4.08}, "d_band_centre_of_the_bonded_atoms_when_clean_eV": -1.98, "largest_move_of_a_slab_atom_Å": 0.41, "wavenumbers_cm-1": "618i 90 110 144 149 169 182 226 234 260 285 314 385 446 521 531 550 552 646 674 709 738 782 838 861 870 895 925 959 963 977 1030 1040 1048 1091 1132 1161 1175 1186 1217 1249 1252 1292 1324 1343 1411 1427 1432 2858 2870 2895 2917 2930 2942 2953 2963 2997", "structure_Å": "Al1 0.00 0.00 1.63; C2 5.67 -2.46 3.26; H3 5.27 -3.49 3.19; H4 6.22 -2.38 4.21; H5 6.40 -2.34 2.44; C6 4.57 -1.41 3.17; H7 5.03 -0.41 3.21; H8 3.92 -1.49 4.07; C9 3.66 -1.48 1.93; C10 2.80 -2.80 1.88; H11 3.08 -3.45 2.73; C12 1.32 -2.34 2.00; H13 0.69 -3.07 2.55; C14 1.36 -0.96 2.67; H15 1.39 -0.98 3.77; C16 2.59 -0.33 2.01; H17 2.98 0.55 2.55; H18 -0.24 1.75 1.74; H19 -2.73 0.17 1.41; Ni(s) 0.11 -0.10 -0.98; Al(s) -2.02 -0.62 0.05; Al(s) 0.67 -2.26 0.05; Al(s) -0.21 2.07 0.01; Al(s) 2.31 0.22 0.03; Al(s) 4.62 -1.37 0.09; Al(s) 3.05 -3.75 0.09"}}, "notes": ["No barrier was sought between the gas and its adsorbed state."], "notes_on_the_results": {"doubts": ["AlH2(EtCp)* has a ring that lies on the slab, and holds its Al by only one carbon, so it's well on the way to splitting.", "AlH(EtCp)* has a ring that lies on the slab, and holds its Al by only one carbon, so it's well on the way to splitting."]}, "run_times": ["a search for a fragment's poses with the learned potential PET-MAD (103 atoms): 1,405 s on 16 vCPUs (Intel Xeon).", "a search for a step's saddles with the learned potential PET-MAD (103 atoms): 1,449 s on 16 vCPUs (AMD EPYC).", "rev-vdW-DF2 search for a saddle and its ends in our DFT code, with the learned potential PET-MAD choosing the steps (103 atoms): 693 s on 16 vCPUs (Intel Xeon).", "rev-vdW-DF2 relaxation of a slab in our DFT code (84 atoms): 53 s on 16 vCPUs (Intel Xeon).", "rev-vdW-DF2 single point on a slab in our DFT code, with a search for lower electronic states, 3 runs (84 to 103 atoms): 25 to 878 s each on 16 vCPUs (AMD EPYC, Intel Xeon).", "r²SCAN+rVV10 single point on a slab in our DFT code, with a search for lower electronic states, 2 runs (84 to 103 atoms): 214 to 220 s each on 16 vCPUs (Intel Xeon).", "optB88-vdW single point on a slab in our DFT code, with a search for lower electronic states, 2 runs (84 to 103 atoms): 33 to 37 s each on 16 vCPUs (AMD EPYC).", "RPBE single point on a slab in our DFT code, with a search for lower electronic states, 2 runs (84 to 103 atoms): 35 to 58 s each on 16 vCPUs (AMD EPYC, Intel Xeon).", "searches for saddles and their ends with a learned potential, and not DFT (103 atoms): 39 s on one shared H100.", "rev-vdW-DF2 force constants of an adsorbate by finite differences in our DFT code, 4 runs (103 atoms): 375 to 680 s each on 16 vCPUs (AMD EPYC, Intel Xeon)."]}